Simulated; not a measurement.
{"formula": "ZnGaAlSe4", "space_group": "I-4", "property": "large polarons", "method": {"name": "r²SCAN, by Fröhlich's model and Feynman's solution of it, from the band masses, the Born charges and the vibrations at Γ", "program": "dft", "known_error": "In our tests on six simple semiconductors and halides, the electrons' coupling lay within 20% of the value that follows from measurements in five (listed by Devreese, arXiv:cond-mat/0004497) and was half of it in CuCl (whose measured phonon we took from memory), and holes, edges of d or f bands and compounds of Pb, Bi or Po weren't tested."}, "notes": ["Spin–orbit coupling is left out. Where an edge is made of the levels of Se, other than s levels, it can change that carrier's mass severalfold, and the other values change with the mass.", "Masses are in electron masses, at the polar phonons' energy from each band edge, and α is the Fröhlich coupling. The model leaves out short-range forces, which can trap a carrier whatever its α.", "The remaining notes are on the crystal's structure and ground state.", "The gap in r²SCAN is typically 20 to 30% too narrow, by our tests."], "structure": {"cell": {"a": 5.573, "c": 10.901}, "sites": [["Zn", "2a", 0, 0, 0], ["Ga", "2b", 0, 0, 0.5], ["Al", "2c", 0, 0.5, 0.25], ["Se", "8g", 0.2385, 0.2542, 0.6327]], "relaxed_in": "r²SCAN", "starting_structure": "a calculated one, made by putting other elements into a structure from the Materials Project or the Crystallography Open Database and relaxing it with the learned potential PET-OMat"}, "values": {"electron_frohlich_coupling": 0.469, "electron_polaron_binding_meV": 15, "electron_polaron_mass_m_e": 0.21, "hole_frohlich_coupling": 0.981, "hole_polaron_binding_meV": 32, "hole_polaron_mass_m_e": 1.0, "mean_longitudinal_polar_phonon_meV": 33}, "ground_state": {"method": "r²SCAN", "program": "dft", "energy_above_hull_meV_per_atom": 2, "magnetic_order": "none"}, "notes_on_the_results": {"notes": ["ε∞ is 6.22 and ε₀ is 9.11, and 1/ε∞ − 1/ε₀, as a mean over directions, is 0.0511. The longitudinal polar modes that screen most lie between 18 and 47 meV.", "Electrons, at Γ: the conductivity mass is 0.20, and α uses ⟨√m⟩² = 0.19. Summed over the polar modes, α is 0.47, and with a mean phonon of 33 meV the length √(ħ/2mω) is 24.6 Å. The polaron is bound by 15.4 meV, and its mass is 0.21.", "Holes, at Γ: the conductivity mass is 0.82, and α uses ⟨√m⟩² = 0.84, over 2 bands. Summed over the polar modes, α is 0.98, and with a mean phonon of 32 meV the length √(ħ/2mω) is 11.8 Å. The polaron is bound by 32.3 meV, and its mass is 1.0. With the band's anisotropy, the coupling adds to the polaron's mass, to first order, as α = 1.25 would in a round band. By direction and band, the masses run from about 0.16 to 7.3 or more, so one mass stands for them only roughly. The band is no ellipsoid, and by a rough estimate its warping could change the polaron's mass by a tenth to a fifth.", "Each band within 0.12 eV of an edge is calculated out to 0.4 Å⁻¹ from it, and interpolated smoothly between the calculated directions. The conductivity mass is from the carriers' mean squared speed in those bands, by Boltzmann's weights. Their kT is set to two fifths of the phonons' energy, so that a parabolic band's current would be carried at that energy.", "For the coupling and the range of masses, a band is taken as a parabola in each direction, which understates α and the polaron's mass where it flattens further out. Where it doesn't reach the phonons' energy, the parabola is fitted where it comes nearest to that, and is rough. In the coupling, a split-off band counts by its Boltzmann factor at 300 K, or is left out if it's over 0.04 eV away and flat in some direction. A polaron's mass is the conductivity mass times the factor that Feynman's whole solution gives for the ellipsoid that best fits its band."]}, "run_times": {"this_property": ["r²SCAN DFPT Γ-point phonons, permittivity and Born charges with their ground state (7 atoms, 5×5×5 k-mesh, further k-points of its own for the field's response): 24 s on 16 vCPUs (AMD EPYC).", "r²SCAN single point with band energies, 4 runs (7 atoms, 4×4×4 k-mesh): from 6 s (bands at 15 k-points) to 30 s (bands at 49 k-points) on 4 vCPUs, summing to 68 s.", "r²SCAN single point with band energies (7 atoms, 4×4×4 k-mesh, bands at 169 k-points): 38 s on 4 vCPUs (Intel Xeon).", "Together these used 13 vCPU-minutes."]}}